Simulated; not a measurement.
{"formula": "MnPdZn2", "space_group": "Fm-3m", "property": "magnetic ground state among collinear orders", "method": {"name": "r²SCAN", "program": "dft", "known_error": "On metals of V to Ni other than oxides and halides in our tests, it told rightly whether a magnet has a net moment or is an antiferromagnet in 82 of 96, made strong magnets' net moments 14% too large on average, and gave moments to 13 of 22 that have no magnetic order. Its competing phases and elements may have used any of our builds. Put on one zero, their energies agreed within 0.13 meV per atom in nine of ten, but about one magnetic run in fifty ended in another state."}, "notes": ["The moments are spins alone, and a site's is that within a sphere whose radius is about 0.4 of its atom's shortest bond.", "Moments that are too large can reverse the polarisation's sign, as they do in iron.", "In our tests r²SCAN made most magnetic metals' net moments too large, a few by over half. A weak moment can be several times too large, and even a large one may not be real."], "caution": "Some of these results are doubtful; see the notes after them.", "values": {"magnetic_order": "ferromagnetic", "kind_of_order_is_decided_in_this_method": true, "net_moment_μB_per_formula_unit": 3.88, "magnetisation_T": 0.81, "site_moments_μB": {"Mn": 3.89, "Pd": 0.1, "Zn": -0.05}, "spin_polarisation_at_fermi_level_percent": -2, "list_of_orders": [{"order": "parallel spins", "energy_meV_per_magnetic_atom": 0}, {"order": "spins opposed in 1/4 of the Mn–Mn pairs at 4.30 Å and half at 6.08 Å", "energy_meV_per_magnetic_atom": 48}, {"order": "spins opposed in half of the Mn–Mn pairs at 4.30 Å and all at 6.08 Å", "energy_meV_per_magnetic_atom": 119}, {"order": "spins opposed in 2/3 of the Mn–Mn pairs at 4.30 Å and 1/3 at 6.08 Å", "energy_meV_per_magnetic_atom": 141}]}, "structure": {"cell": {"a": 6.077}, "sites": [["Mn", "4a", 0, 0, 0], ["Pd", "4b", 0.5, 0.5, 0.5], ["Zn", "8c", 0.25, 0.25, 0.25]], "relaxed_in": "r²SCAN", "starting_structure": "a calculated one from the Open Quantum Materials Database"}, "ground_state": {"method": "r²SCAN", "program": "dft", "energy_above_hull_meV_per_atom": 5}, "notes_on_the_results": {"notes": ["By their coarse meshes of k-points, the list's energies can be several meV off.", "The polarisation is averaged over about 0.1 eV, and is negative since it favours the minority spin.", "This is the lowest state found from five collinear starts. The list's distances and energies, per Mn, are from rougher runs with fewer k-points, on the structure relaxed from parallel spins. With the two compared states relaxed and with the full k-points, the best other state of short period (spins opposed in half of the pairs at 4.30 Å and all at 6.08 Å) lies 122 meV per Mn higher. An order that turns over less often, as with two layers up and two down, or unevenly, as with one spin in four, lies closer to parallel spins, at +54 meV per Mn with the full k-points, but isn't counted as the best other state. The list leaves out further states, from +176 up."]}}